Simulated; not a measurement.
{"formula": "Cr3Pd12Cu", "space_group": "P4/mmm", "property": "relaxed structure and formation energy", "method": {"name": "r²SCAN", "program": "dft", "known_error": "On magnetic metals in our tests, it missed measured formation enthalpies by 0.08 eV per atom and volumes by 2% on average. Its competing phases and elements may have used any of our builds. Put on one zero, their energies agreed within 0.13 meV per atom in nine of ten, but about one magnetic run in fifty ended in another state."}, "notes": ["A learned potential took the relaxation's first steps, and DFT finished it. No distortion of lower symmetry was looked for, except any that an order of spins or orbitals brings, so the crystal may be unstable against one.", "The hull is built from a list of measured and predicted phases of these elements, in the same method. Most of those were relaxed by a learned potential and then loosely by DFT, which in a few left the potential's cell as it was.", "In our tests the cohesive energies of 22 transition metals missed by 0.4 eV per atom on average, and a compound carries its elements' errors in proportion.", "The states at the Fermi level are averaged over about 0.1 eV.", "A label such as Cr1 counts that element's sites, in the structure's order.", "The formation energy is relative to antiferromagnetic bcc Cr, fcc Pd (ferromagnetic in r²SCAN, unlike the real metal; the moments lower that metal by about 10 meV per Pd atom) and fcc Cu.", "Our list of phases has no other structure of this formula, so none was compared.", "r²SCAN puts the magnetic metals Cr, Fe and Co too low in energy beside many of their compounds, so one that has been made can seem unstable, most of all where that element is among its competing phases. In our tests, the formation energies of CoSb, Co₂P, Zr₂Co, HfCo₂, FeGe, FeSi and Cr₃Si lay about 0.1 to 0.2 eV per atom above measured ones, but those of Pt's alloys with Cr or Fe (CrPt₃, FePt, FePt₃ and Fe₃Pt) lay about as far below.", "r²SCAN can give a metal moments that are too large, or that the real one lacks, and can choose the wrong order."], "values": {"formation_energy_eV_per_atom": -0.133, "energy_above_hull_meV_per_atom": 4, "cohesive_energy_eV_per_atom": 4.11, "band_gap_eV": 0.0, "states_at_fermi_level_per_eV_per_atom": 1.35, "unenhanced_sommerfeld_coefficient_mJ_per_K2_per_mol_of_atoms": 3.17, "density_g_per_cm3": 10.64, "volume_Å3_per_atom": 14.6, "magnetic_order": "antiferromagnetic", "kind_of_order_is_decided_in_this_method": true, "net_moment_μB_per_formula_unit": 0.0, "dimensions_of_bonding": 3, "is_polar": false, "nearest_neighbours_Å": {"Pd–Cu": 2.72, "Pd–Pd": 2.72, "Cr–Pd": 2.74}, "neighbours": {"Cr1 and Cr2": "12 Pd at 2.74 to 2.76 Å [cuboctahedron]", "Pd1, Pd3 and Pd4": "4 Cr at 2.75 to 2.76 Å and 8 Pd at 2.75 to 2.76 Å [cuboctahedron]", "Pd2": "8 Pd at 2.72 Å and 4 Cu at 2.75 Å [cuboctahedron]", "Pd5": "8 Pd (2 at 2.72 and 6 at 2.75 Å), 2 Cu at 2.72 Å and 2 Cr at 2.74 Å [cuboctahedron]", "Cu": "12 Pd (8 at 2.72 and 4 at 2.75 Å) [cuboctahedron]"}, "shortest_distances_of_other_pairs_Å": {"Cr–Cu": 3.83, "Cr–Cr": 3.88, "Cu–Cu": 3.88}, "lowest_mixture_of_other_formulas": [{"formula": "CrPd3", "space_group": "Pm-3m", "share_of_atoms": 0.65, "formation_energy_eV_per_atom": -0.161, "structure_is_from": "the Materials Project"}, {"formula": "CrPd8", "space_group": "I4/mmm", "share_of_atoms": 0.225, "formation_energy_eV_per_atom": -0.078, "structure_is_from": "OQMD"}, {"formula": "PdCu", "space_group": "Pm-3m", "share_of_atoms": 0.125, "formation_energy_eV_per_atom": -0.124, "structure_is_from": "the Materials Project"}], "energy_above_that_mixture_meV_per_atom": 4}, "structure": {"cell": {"a": 3.882, "c": 15.496}, "sites": [["Cr", "1a", 0, 0, 0], ["Cr", "2g", 0, 0, 0.2528], ["Pd", "1c", 0.5, 0.5, 0], ["Pd", "1d", 0.5, 0.5, 0.5], ["Pd", "2h", 0.5, 0.5, 0.2519], ["Pd", "4i", 0, 0.5, 0.1264], ["Pd", "4i", 0, 0.5, 0.3772], ["Cu", "1b", 0, 0, 0.5]], "relaxed_in": "r²SCAN", "before_relaxation": {"source": "a calculated one from the Alexandria database", "space_group": "P4/mmm", "cell": {"a": 3.91, "c": 15.605}, "sites": [["Cr", "1a", 0, 0, 0], ["Cr", "2g", 0, 0, 0.2506], ["Pd", "1c", 0.5, 0.5, 0], ["Pd", "1d", 0.5, 0.5, 0.5], ["Pd", "2h", 0.5, 0.5, 0.2507], ["Pd", "4i", 0, 0.5, 0.1257], ["Pd", "4i", 0, 0.5, 0.3751], ["Cu", "1b", 0, 0, 0.5]]}}, "run_times": {"relaxation_and_ground_state": ["The learned potential PET-OMat, first guess at the structure, which DFT may not use (16 atoms): 11 s on 4 vCPUs (Intel Xeon).", "r²SCAN single point, 3 runs (16 atoms, spin-polarised): from 17 s (36 k-points) to 35 s (200 k-points, light settings) on 4 vCPUs (AMD EPYC), summing to 80 s.", "r²SCAN single point, 16 runs (spin-polarised): from 11 s (16 atoms, 243 k-points, light settings) to 53 s (32 atoms, 324 k-points) on 16 vCPUs, summing to 7.2 min.", "r²SCAN relaxation, 3 runs (spin-polarised): from 22 s (16 atoms, 196 k-points, 5 steps) to 51 s (16 atoms, 864 k-points, 4 steps) on 16 vCPUs (AMD EPYC), summing to 1.8 min.", "r²SCAN single point with band energies (32 atoms, 324 k-points, bands at 65 k-points, spin-polarised): 75 s on 16 vCPUs (Intel Xeon).", "Together these used 2.8 vCPU-hours."]}}